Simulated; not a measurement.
{"material": "amorphous MgO on InSb", "family": "amorphous insulators on silicon, germanium and other cubic channels", "design": {"channel": "InSb", "host": "Mg", "guest": null, "share": 0.1, "nitrogen": 0}, "what": "one periodic stack of amorphous MgO and InSb(001), with two interfaces", "formula": "In48Mg115O127Sb40", "method": "A stack is periodic, with two abrupt interfaces on InSb(001), and has no native oxide, interlayer, hydrogen or fixed charge. Both of the channel's faces end in In. The insulator has just enough extra anions to take the electrons of the faces' cut bonds. The insulator was melted and quenched between the faces by the learned potential PET-MAD, with every mass set to 25 u, under restraints that keep the channel whole, its back bonds free of anions, the anions apart and the film unpolarised. Then r²SCAN relaxed it for up to about eight steps at one k-point, with the channel's inner planes held, and lined up the two sides by the potentials at their atoms. The insulator's edges are medians over 6 cells of the glass alone, which PET-MAD quenched and r²SCAN relaxed. They are from PBE0 with 1/ε∞ of exact exchange, in one snapshot of PET-MAD's zero-point and 300 K vibrations. The channel's edges are HSE06's at r²SCAN's lattice, with the valence edge raised as spin–orbit coupling raises r²SCAN's. The code is our DFT code, but for the channel's lattice and spin–orbit shift and the glass's ε∞, which are VASP's.", "check_against_measurements": {"summary": "This method failed its check, against internal photoemission from one group on 12 channels and photoemission from seven groups on silicon. Between channels, a change in the insulator's conduction edge over the channel's valence edge was 0.68 eV off (root mean square), where 0.5 was allowed and predicting no change gives 0.70. A change of insulator was 0.69 eV off for electrons, against 0.64, and 0.87 for holes, against 0.92. Without silica, both were about twice as far off as predicting no change. Against internal photoemission, the conduction edges of insulators other than silica lay 0.5 eV too low on silicon, on average, and 0.5 eV too high on germanium. Barriers for holes were 0.7 eV too high on average, and Al₂O₃'s and HfO₂'s on silicon 0.9 to 2.3 eV too high. Nine of the alloy channels weren't compared, SiGe among them. The channel's gap, which the barrier for electrons subtracts, is unchecked, as are the density, the permittivity and the bonds.", "properties": {}}, "caveats": ["The potential feels no long-range field, and it sets where the ions near the interface end up, and so the interface's dipole. Melting eight pairs again in r²SCAN moved their mean barriers by up to 0.7 eV, and the standard errors leave that out.", "A stack has a gap if r²SCAN gives it over 0.3 eV at its one k-point. The others are averaged in, and the mean is unsound if they are the majority.", "By our own rule, a cell is partly crystallised if its cations' strongest Bragg peak is over half a perfect crystal's. Glassy ones have 0.15 to 0.4 of it, and some lie between.", "The hybrid's gaps of these glasses can miss those of real films by about 2 eV either way. Silica's is 9.9 eV against a measured 8.9 (Afanas'ev and Stesmans, 2000)."], "caution": "Some of these results are doubtful; see the notes after them.", "this_stack": {"electron_barrier_ev": 2.797, "hole_barrier_ev": 2.847, "r2scan_gap_at_one_k_point_ev": 0.878}, "mean_of_all_stacks": {"electron_barrier_ev": 2.729, "hole_barrier_ev": 2.915, "percent_with_a_gap": 90.0}, "partly_crystallised": false, "strongest_bragg_peak_of_the_cations": 0.137, "mean_atom_of_the_channel_faces": {"bonds_to_insulator_anions": 2.312, "bonds_to_insulator_cations": 0.875, "bonds_along_the_face": 0.0, "share_with_under_four_bonds": 0.0}, "largest_force_left_ev_angstrom": 0.039, "quench_ps": 14.1, "structure_from_learned_potential": {"lattice_angstrom": [[13.113, 0.0, 0.0], [0.0, 13.113, 0.0], [0.0, 0.0, 35.599]], "sites_fractional": [["In", 0.9936, 0.0076, 0.467], ["In", 0.2843, 0.2933, 0.4678], ["In", 0.027, 0.536, 0.4494], ["In", 0.2419, 0.7473, 0.465], ["In", 0.4884, 0.9763, 0.4545], ["In", 0.7581, 0.2094, 0.4633], ["In", 0.4816, 0.4812, 0.4555], ["In", 0.8003, 0.7727, 0.4606], ["Sb", 0.1389, 0.378, 0.4156], ["Sb", 0.374, 0.1346, 0.4194], ["Sb", 0.1241, 0.8806, 0.4155], ["Sb", 0.3762, 0.6339, 0.4137], ["Sb", 0.6329, 0.3628, 0.4194], ["Sb", 0.8872, 0.1228, 0.4111], ["Sb", 0.6406, 0.8703, 0.4147], ["Sb", 0.8744, 0.6306, 0.4087], ["In", 0.008, 0.2576, 0.3679], ["In", 0.2498, 0.0031, 0.37], ["In", 0.0076, 0.7587, 0.3673], ["In", 0.2557, 0.504, 0.3676], ["In", 0.5022, 0.2511, 0.3698], ["In", 0.752, 0.0021, 0.3673], ["In", 0.5059, 0.753, 0.3678], ["In", 0.7409, 0.4936, 0.3689], ["Sb", 0.125, 0.125, 0.3223], ["Sb", 0.375, 0.375, 0.3223], ["Sb", 0.125, 0.625, 0.3223], ["Sb", 0.375, 0.875, 0.3223], ["Sb", 0.625, 0.125, 0.3223], ["Sb", 0.875, 0.375, 0.3223], ["Sb", 0.625, 0.625, 0.3223], ["Sb", 0.875, 0.875, 0.3223], ["In", 0.0, 0.0, 0.2763], ["In", 0.25, 0.25, 0.2763], ["In", 0.0, 0.5, 0.2763], ["In", 0.25, 0.75, 0.2763], ["In", 0.5, 0.0, 0.2763], ["In", 0.75, 0.25, 0.2763], ["In", 0.5, 0.5, 0.2763], ["In", 0.75, 0.75, 0.2763], ["Sb", 0.125, 0.375, 0.2302], ["Sb", 0.375, 0.125, 0.2302], ["Sb", 0.125, 0.875, 0.2302], ["Sb", 0.375, 0.625, 0.2302], ["Sb", 0.625, 0.375, 0.2302], ["Sb", 0.875, 0.125, 0.2302], ["Sb", 0.625, 0.875, 0.2302], ["Sb", 0.875, 0.625, 0.2302], ["In", 0.0, 0.25, 0.1842], ["In", 0.25, 0.0, 0.1842], ["In", 0.0, 0.75, 0.1842], ["In", 0.25, 0.5, 0.1842], ["In", 0.5, 0.25, 0.1842], ["In", 0.75, 0.0, 0.1842], ["In", 0.5, 0.75, 0.1842], ["In", 0.75, 0.5, 0.1842], ["Sb", 0.125, 0.125, 0.1381], ["Sb", 0.375, 0.375, 0.1381], ["Sb", 0.125, 0.625, 0.1381], ["Sb", 0.375, 0.875, 0.1381], ["Sb", 0.625, 0.125, 0.1381], ["Sb", 0.875, 0.375, 0.1381], ["Sb", 0.625, 0.625, 0.1381], ["Sb", 0.875, 0.875, 0.1381], ["In", 0.9918, 0.0089, 0.0919], ["In", 0.2493, 0.2534, 0.0907], ["In", 0.0009, 0.5006, 0.0903], ["In", 0.2563, 0.7439, 0.0937], ["In", 0.4898, 0.0116, 0.0918], ["In", 0.7483, 0.2497, 0.092], ["In", 0.4988, 0.5, 0.0916], ["In", 0.7465, 0.7541, 0.0955], ["Sb", 0.1332, 0.3824, 0.0425], ["Sb", 0.3757, 0.137, 0.0403], ["Sb", 0.1247, 0.8747, 0.0542], ["Sb", 0.3765, 0.6291, 0.0417], ["Sb", 0.6101, 0.3614, 0.0468], ["Sb", 0.8617, 0.12, 0.0401], ["Sb", 0.6149, 0.8726, 0.0513], ["Sb", 0.8761, 0.6429, 0.0515], ["In", 0.9633, 0.2889, 0.007], ["In", 0.2477, 0.9842, 0.0063], ["In", 0.007, 0.7582, 0.005], ["In", 0.2206, 0.545, 0.9966], ["In", 0.5364, 0.2144, 0.9885], ["In", 0.7287, 0.9772, 0.9985], ["In", 0.4809, 0.7811, 0.9992], ["In", 0.7583, 0.4926, 0.0192], ["O", 0.9543, 0.2311, 0.7031], ["O", 0.7341, 0.9298, 0.9411], ["Mg", 0.732, 0.0617, 0.5987], ["O", 0.8994, 0.4307, 0.0076], ["Mg", 0.6508, 0.2521, 0.5331], ["Mg", 0.9535, 0.919, 0.7468], ["O", 0.7788, 0.767, 0.6828], ["O", 0.1044, 0.6561, 0.4784], ["Mg", 0.3563, 0.4225, 0.7573], ["O", 0.809, 0.1571, 0.7531], ["Mg", 0.5262, 0.9148, 0.7262], ["O", 0.2605, 0.7905, 0.7512], ["Mg", 0.8952, 0.4805, 0.6287], ["Mg", 0.9017, 0.4642, 0.953], ["O", 0.1144, 0.0217, 0.8672], ["Mg", 0.5383, 0.7163, 0.7492], ["O", 0.5665, 0.5623, 0.9251], ["O", 0.7779, 0.3852, 0.6228], ["Mg", 0.8492, 0.1241, 0.7007], ["Mg", 0.4273, 0.7491, 0.6578], ["O", 0.4366, 0.0121, 0.8418], ["O", 0.9397, 0.312, 0.9464], ["O", 0.7344, 0.753, 0.81], ["Mg", 0.1819, 0.2899, 0.8598], ["O", 0.6657, 0.555, 0.6672], ["O", 0.9219, 0.523, 0.6835], ["Mg", 0.7037, 0.4296, 0.5794], ["O", 0.7247, 0.9527, 0.5547], ["O", 0.7592, 0.5237, 0.9596], ["Mg", 0.0855, 0.3991, 0.7614], ["Mg", 0.0702, 0.857, 0.874], ["Mg", 0.6987, 0.8967, 0.7922], ["Mg", 0.4667, 0.2983, 0.6825], ["O", 0.9461, 0.6729, 0.8327], ["O", 0.2471, 0.2458, 0.5204], ["O", 0.331, 0.3691, 0.6707], ["O", 0.7553, 0.1851, 0.6625], ["Mg", 0.329, 0.5814, 0.6095], ["Mg", 0.1176, 0.1767, 0.5289], ["O", 0.5615, 0.851, 0.7752], ["Mg", 0.7319, 0.4278, 0.8432], ["Mg", 0.4235, 0.891, 0.5294], ["Mg", 0.546, 0.0847, 0.8196], ["O", 0.7283, 0.1662, 0.9004], ["Mg", 0.8973, 0.7073, 0.6575], ["O", 0.5412, 0.9751, 0.9095], ["O", 0.9848, 0.4917, 0.5018], ["O", 0.3758, 0.48, 0.569], ["O", 0.5197, 0.7731, 0.5405], ["Mg", 0.2539, 0.8582, 0.7991], ["O", 0.139, 0.0986, 0.5766], ["O", 0.0121, 0.0475, 0.7724], ["O", 0.6862, 0.9858, 0.6428], ["O", 0.1066, 0.6516, 0.9838], ["Mg", 0.6115, 0.489, 0.716], ["Mg", 0.6893, 0.6913, 0.8563], ["O", 0.1517, 0.1984, 0.7443], ["Mg", 0.0559, 0.2379, 0.9204], ["Mg", 0.4249, 0.2943, 0.8408], ["O", 0.7898, 0.5057, 0.5435], ["Mg", 0.7048, 0.6293, 0.6193], ["O", 0.6047, 0.5584, 0.5838], ["Mg", 0.9166, 0.2926, 0.8303], ["Mg", 0.0336, 0.7781, 0.504], ["Mg", 0.1765, 0.537, 0.6948], ["Mg", 0.3073, 0.3399, 0.5578], ["O", 0.1895, 0.2068, 0.6593], ["O", 0.6354, 0.1568, 0.492], ["Mg", 0.8799, 0.771, 0.7976], ["O", 0.2268, 0.646, 0.8153], ["Mg", 0.721, 0.6238, 0.7828], ["O", 0.9158, 0.8619, 0.487], ["Mg", 0.4118, 0.0187, 0.6552], ["Mg", 0.7412, 0.1672, 0.8425], ["Mg", 0.2256, 0.2904, 0.7033], ["Mg", 0.385, 0.4998, 0.6878], ["O", 0.9923, 0.7008, 0.549], ["O", 0.892, 0.9745, 0.7], ["Mg", 0.6583, 0.1223, 0.7536], ["O", 0.362, 0.7218, 0.593], ["Mg", 0.8426, 0.2513, 0.6248], ["O", 0.3374, 0.995, 0.9092], ["Mg", 0.2437, 0.7335, 0.5545], ["O", 0.17, 0.4454, 0.8637], ["Mg", 0.504, 0.4693, 0.8895], ["Mg", 0.6084, 0.2613, 0.9], ["O", 0.0333, 0.0606, 0.6443], ["O", 0.5205, 0.7778, 0.7009], ["O", 0.9986, 0.7665, 0.7606], ["Mg", 0.5252, 0.2545, 0.5996], ["Mg", 0.6898, 0.319, 0.6755], ["Mg", 0.453, 0.0876, 0.8885], ["O", 0.6889, 0.0521, 0.8097], ["Mg", 0.51, 0.4749, 0.5488], ["Mg", 0.2858, 0.8843, 0.709], ["Mg", 0.9371, 0.6604, 0.8867], ["Mg", 0.043, 0.2018, 0.6622], ["O", 0.4547, 0.6561, 0.7878], ["O", 0.4394, 0.1626, 0.9403], ["O", 0.6458, 0.621, 0.7369], ["Mg", 0.8541, 0.0592, 0.7926], ["O", 0.189, 0.3688, 0.5922], ["Mg", 0.5094, 0.697, 0.5871], ["Mg", 0.2575, 0.2451, 0.7782], ["Mg", 0.496, 0.7837, 0.8173], ["Mg", 0.2033, 0.0617, 0.9088], ["Mg", 0.5975, 0.882, 0.626], ["O", 0.6092, 0.3092, 0.9525], ["O", 0.1155, 0.8456, 0.8222], ["O", 0.174, 0.8274, 0.5909], ["O", 0.6367, 0.3982, 0.8841], ["Mg", 0.7952, 0.5392, 0.7112], ["O", 0.8461, 0.9129, 0.7841], ["O", 0.8485, 0.6251, 0.6149], ["O", 0.9325, 0.8625, 0.9722], ["O", 0.3613, 0.2608, 0.7381], ["Mg", 0.1751, 0.0817, 0.6313], ["Mg", 0.0111, 0.9693, 0.9457], ["O", 0.5464, 0.9544, 0.5087], ["O", 0.8884, 0.4456, 0.8466], ["Mg", 0.7571, 0.9178, 0.6874], ["Mg", 0.0982, 0.9926, 0.8138], ["O", 0.9995, 0.272, 0.541], ["Mg", 0.0724, 0.5844, 0.5284], ["O", 0.3949, 0.986, 0.7119], ["O", 0.0715, 0.7284, 0.8994], ["Mg", 0.1832, 0.5063, 0.8137], ["O", 0.5847, 0.3553, 0.56], ["Mg", 0.6294, 0.055, 0.5308], ["O", 0.4785, 0.145, 0.6684], ["O", 0.7772, 0.7197, 0.9045], ["O", 0.3094, 0.9794, 0.5425], ["Mg", 0.3175, 0.0698, 0.8221], ["O", 0.9477, 0.9189, 0.8959], ["O", 0.3287, 0.6773, 0.5085], ["Mg", 0.8557, 0.2013, 0.9249], ["O", 0.853, 0.5854, 0.7613], ["Mg", 0.9778, 0.3781, 0.6886], ["O", 0.6086, 0.7381, 0.6258], ["O", 0.7913, 0.2891, 0.5157], ["O", 0.9606, 0.3234, 0.7777], ["O", 0.5713, 0.7532, 0.9523], ["Mg", 0.9916, 0.0603, 0.5924], ["O", 0.2033, 0.2159, 0.9129], ["Mg", 0.8817, 0.185, 0.5373], ["Mg", 0.3076, 0.866, 0.6147], ["Mg", 0.5155, 0.2976, 0.7582], ["Mg", 0.8966, 0.3979, 0.5253], ["O", 0.4395, 0.5877, 0.6486], ["Mg", 0.4564, 0.0122, 0.9546], ["O", 0.3607, 0.8197, 0.8325], ["O", 0.409, 0.5733, 0.8686], ["O", 0.2027, 0.5783, 0.6409], ["O", 0.8884, 0.135, 0.8398], ["O", 0.123, 0.9265, 0.7117], ["Mg", 0.3153, 0.6956, 0.8565], ["Mg", 0.4796, 0.6796, 0.9083], ["Mg", 0.0173, 0.4376, 0.8768], ["O", 0.3686, 0.8774, 0.4751], ["Mg", 0.9894, 0.6175, 0.7366], ["O", 0.4837, 0.4249, 0.7217], ["Mg", 0.8047, 0.3087, 0.761], ["O", 0.7578, 0.2993, 0.8157], ["O", 0.3624, 0.4231, 0.4913], ["O", 0.0603, 0.5412, 0.7817], ["Mg", 0.1482, 0.9489, 0.5544], ["O", 0.6008, 0.2361, 0.7167], ["Mg", 0.014, 0.9328, 0.6702], ["Mg", 0.9678, 0.0575, 0.8759], ["O", 0.3773, 0.9002, 0.9809], ["O", 0.9829, 0.5369, 0.9163], ["O", 0.4557, 0.8903, 0.6315], ["O", 0.3544, 0.7673, 0.9068], ["Mg", 0.6833, 0.6469, 0.9416], ["Mg", 0.8497, 0.8449, 0.9259], ["O", 0.0986, 0.6623, 0.7023], ["O", 0.1659, 0.9655, 0.9531], ["Mg", 0.3055, 0.5383, 0.5248], ["Mg", 0.9265, 0.5391, 0.8065], ["Mg", 0.1226, 0.7832, 0.7308], ["O", 0.5298, 0.1942, 0.8605], ["O", 0.8619, 0.1361, 0.5888], ["Mg", 0.3397, 0.2611, 0.9242], ["O", 0.2984, 0.0188, 0.6217], ["O", 0.0314, 0.2881, 0.8696], ["Mg", 0.2854, 0.8703, 0.9359], ["O", 0.3728, 0.2354, 0.5905], ["Mg", 0.6443, 0.7019, 0.6843], ["O", 0.2297, 0.0071, 0.7873], ["Mg", 0.6517, 0.4424, 0.9371], ["Mg", 0.6836, 0.5948, 0.5235], ["Mg", 0.3083, 0.1019, 0.5739], ["Mg", 0.0258, 0.8023, 0.5892], ["O", 0.7385, 0.403, 0.7218], ["Mg", 0.8662, 0.9435, 0.5335], ["Mg", 0.4372, 0.1272, 0.7251], ["Mg", 0.6442, 0.8457, 0.5287], ["O", 0.6482, 0.003, 0.7183], ["Mg", 0.1487, 0.0488, 0.7431], ["O", 0.9754, 0.1117, 0.9282], ["O", 0.3898, 0.3658, 0.8909], ["O", 0.2935, 0.2144, 0.8313], ["O", 0.6551, 0.5569, 0.8272], ["O", 0.9943, 0.4861, 0.5839], ["O", 0.8856, 0.0704, 0.5047], ["O", 0.1146, 0.4037, 0.7078], ["Mg", 0.6205, 0.8491, 0.914], ["Mg", 0.1384, 0.5094, 0.5995], ["O", 0.6236, 0.149, 0.5746], ["O", 0.1233, 0.0478, 0.4984], ["Mg", 0.5534, 0.4973, 0.6349], ["Mg", 0.0448, 0.339, 0.5862], ["Mg", 0.2923, 0.4835, 0.8922], ["O", 0.2342, 0.5285, 0.9394], ["Mg", 0.3113, 0.6578, 0.7669], ["Mg", 0.2469, 0.9614, 0.4919], ["O", 0.9887, 0.9315, 0.5653], ["O", 0.5447, 0.5608, 0.5039], ["O", 0.0119, 0.7953, 0.6445], ["O", 0.4604, 0.3948, 0.8008], ["O", 0.1947, 0.5869, 0.5573], ["Mg", 0.0004, 0.1953, 0.7533], ["Mg", 0.8968, 0.5963, 0.5647], ["Mg", 0.4168, 0.8924, 0.876], ["O", 0.2824, 0.7979, 0.6654], ["O", 0.9778, 0.318, 0.6352], ["O", 0.2235, 0.3881, 0.7846], ["O", 0.6033, 0.0704, 0.9774], ["Mg", 0.0822, 0.7031, 0.8088], ["Mg", 0.275, 0.2961, 0.6287], ["O", 0.3007, 0.5453, 0.7299], ["Mg", 0.6619, 0.0522, 0.9251], ["O", 0.172, 0.8349, 0.5125], ["Mg", 0.1552, 0.7231, 0.6525], ["O", 0.5616, 0.7702, 0.8701], ["Mg", 0.4711, 0.6921, 0.4993], ["O", 0.7235, 0.7312, 0.509], ["Mg", 0.6274, 0.1067, 0.6752], ["O", 0.5607, 0.3504, 0.6436], ["Mg", 0.5032, 0.5378, 0.815], ["O", 0.5114, 0.1476, 0.7737], ["Mg", 0.1092, 0.6149, 0.9301]]}, "structure_after_r2scan": {"lattice_angstrom": [[13.113, 0.0, 0.0], [0.0, 13.113, 0.0], [0.0, 0.0, 35.599]], "sites_fractional": [["In", 0.9941, 0.0004, 0.4657], ["In", 0.2809, 0.2859, 0.4664], ["In", 0.0234, 0.5296, 0.4483], ["In", 0.2409, 0.7389, 0.466], ["In", 0.4839, 0.9698, 0.4555], ["In", 0.7751, 0.1763, 0.4705], ["In", 0.4831, 0.4721, 0.4538], ["In", 0.7964, 0.7736, 0.4578], ["Sb", 0.1405, 0.3774, 0.4141], ["Sb", 0.3761, 0.1309, 0.4189], ["Sb", 0.1249, 0.8726, 0.4151], ["Sb", 0.3794, 0.6313, 0.4142], ["Sb", 0.6378, 0.3536, 0.4211], ["Sb", 0.892, 0.1211, 0.41], ["Sb", 0.6392, 0.8746, 0.4137], ["Sb", 0.8714, 0.6263, 0.408], ["In", 0.0099, 0.26, 0.3675], ["In", 0.2488, 0.0015, 0.3708], ["In", 0.0045, 0.7549, 0.3672], ["In", 0.2577, 0.5055, 0.3675], ["In", 0.5041, 0.2521, 0.3703], ["In", 0.7535, 0.0044, 0.367], ["In", 0.506, 0.7524, 0.3681], ["In", 0.7357, 0.4889, 0.3694], ["Sb", 0.125, 0.125, 0.3223], ["Sb", 0.375, 0.375, 0.3223], ["Sb", 0.125, 0.625, 0.3223], ["Sb", 0.375, 0.875, 0.3223], ["Sb", 0.625, 0.125, 0.3223], ["Sb", 0.875, 0.375, 0.3223], ["Sb", 0.625, 0.625, 0.3223], ["Sb", 0.875, 0.875, 0.3223], ["In", 0.0, 0.0, 0.2763], ["In", 0.25, 0.25, 0.2763], ["In", 0.0, 0.5, 0.2763], ["In", 0.25, 0.75, 0.2763], ["In", 0.5, 0.0, 0.2763], ["In", 0.75, 0.25, 0.2763], ["In", 0.5, 0.5, 0.2763], ["In", 0.75, 0.75, 0.2763], ["Sb", 0.125, 0.375, 0.2302], ["Sb", 0.375, 0.125, 0.2302], ["Sb", 0.125, 0.875, 0.2302], ["Sb", 0.375, 0.625, 0.2302], ["Sb", 0.625, 0.375, 0.2302], ["Sb", 0.875, 0.125, 0.2302], ["Sb", 0.625, 0.875, 0.2302], ["Sb", 0.875, 0.625, 0.2302], ["In", 0.0, 0.25, 0.1842], ["In", 0.25, 0.0, 0.1842], ["In", 0.0, 0.75, 0.1842], ["In", 0.25, 0.5, 0.1842], ["In", 0.5, 0.25, 0.1842], ["In", 0.75, 0.0, 0.1842], ["In", 0.5, 0.75, 0.1842], ["In", 0.75, 0.5, 0.1842], ["Sb", 0.125, 0.125, 0.1381], ["Sb", 0.375, 0.375, 0.1381], ["Sb", 0.125, 0.625, 0.1381], ["Sb", 0.375, 0.875, 0.1381], ["Sb", 0.625, 0.125, 0.1381], ["Sb", 0.875, 0.375, 0.1381], ["Sb", 0.625, 0.625, 0.1381], ["Sb", 0.875, 0.875, 0.1381], ["In", 0.9915, 0.0082, 0.092], ["In", 0.2513, 0.2512, 0.0906], ["In", 0.0028, 0.4966, 0.0908], ["In", 0.2564, 0.7435, 0.0937], ["In", 0.4921, 0.0081, 0.0916], ["In", 0.7471, 0.2486, 0.0912], ["In", 0.4999, 0.4977, 0.0915], ["In", 0.747, 0.7528, 0.0958], ["Sb", 0.1307, 0.3754, 0.0423], ["Sb", 0.3717, 0.1276, 0.0401], ["Sb", 0.1175, 0.8675, 0.0545], ["Sb", 0.371, 0.6213, 0.0424], ["Sb", 0.6045, 0.3558, 0.0457], ["Sb", 0.8573, 0.1115, 0.0395], ["Sb", 0.6121, 0.8641, 0.0512], ["Sb", 0.873, 0.6351, 0.0521], ["In", 0.9613, 0.2789, 0.0072], ["In", 0.2423, 0.9738, 0.0064], ["In", 0.0021, 0.7484, 0.0051], ["In", 0.2155, 0.5369, 0.9966], ["In", 0.5334, 0.1962, 0.9885], ["In", 0.728, 0.9612, 0.9975], ["In", 0.4768, 0.769, 0.0002], ["In", 0.7573, 0.4828, 0.0196], ["O", 0.9502, 0.2087, 0.704], ["O", 0.7245, 0.9097, 0.941], ["Mg", 0.7296, 0.0397, 0.5993], ["O", 0.8981, 0.4207, 0.0081], ["Mg", 0.6507, 0.2362, 0.535], ["Mg", 0.9535, 0.8993, 0.7488], ["O", 0.775, 0.7462, 0.6844], ["O", 0.0997, 0.6493, 0.4775], ["Mg", 0.3484, 0.4065, 0.7592], ["O", 0.8061, 0.1359, 0.7544], ["Mg", 0.5205, 0.8915, 0.7281], ["O", 0.2542, 0.7706, 0.7535], ["Mg", 0.8917, 0.4595, 0.6289], ["Mg", 0.8962, 0.4493, 0.9534], ["O", 0.0993, 0.0039, 0.8708], ["Mg", 0.5293, 0.6945, 0.7514], ["O", 0.557, 0.5404, 0.9286], ["O", 0.7804, 0.3682, 0.6151], ["Mg", 0.8453, 0.1035, 0.7022], ["Mg", 0.4232, 0.7255, 0.6599], ["O", 0.4303, 0.9894, 0.8433], ["O", 0.9322, 0.2972, 0.9471], ["O", 0.7292, 0.7324, 0.8108], ["Mg", 0.1771, 0.2686, 0.8613], ["O", 0.6648, 0.5319, 0.6701], ["O", 0.9154, 0.4955, 0.684], ["Mg", 0.7022, 0.4187, 0.5753], ["O", 0.7245, 0.938, 0.5534], ["O", 0.7542, 0.5073, 0.96], ["Mg", 0.0781, 0.3797, 0.7624], ["Mg", 0.0574, 0.8433, 0.8748], ["Mg", 0.6929, 0.8743, 0.7927], ["Mg", 0.4507, 0.2772, 0.6848], ["O", 0.939, 0.653, 0.8334], ["O", 0.2451, 0.2421, 0.5191], ["O", 0.322, 0.3518, 0.6714], ["O", 0.7459, 0.1664, 0.6659], ["Mg", 0.3287, 0.5591, 0.611], ["Mg", 0.1207, 0.1654, 0.5302], ["O", 0.5546, 0.8293, 0.7771], ["Mg", 0.724, 0.4079, 0.845], ["Mg", 0.419, 0.8766, 0.5289], ["Mg", 0.5423, 0.0631, 0.8233], ["O", 0.7236, 0.1448, 0.9008], ["Mg", 0.8937, 0.689, 0.6589], ["O", 0.5321, 0.9565, 0.9102], ["O", 0.9869, 0.4741, 0.4996], ["O", 0.3711, 0.4633, 0.567], ["O", 0.5171, 0.7596, 0.5424], ["Mg", 0.2492, 0.8436, 0.801], ["O", 0.1399, 0.0816, 0.5777], ["O", 0.0094, 0.0282, 0.7747], ["O", 0.6856, 0.9632, 0.6438], ["O", 0.1032, 0.6441, 0.9836], ["Mg", 0.6034, 0.4687, 0.7192], ["Mg", 0.6844, 0.6714, 0.8573], ["O", 0.1449, 0.1795, 0.7453], ["Mg", 0.0452, 0.2168, 0.9207], ["Mg", 0.417, 0.2746, 0.8434], ["O", 0.7891, 0.4986, 0.5406], ["Mg", 0.7016, 0.6066, 0.6219], ["O", 0.5997, 0.5376, 0.5867], ["Mg", 0.9109, 0.2729, 0.8319], ["Mg", 0.0296, 0.7706, 0.5049], ["Mg", 0.1701, 0.5172, 0.6952], ["Mg", 0.3042, 0.3242, 0.5597], ["O", 0.1839, 0.1868, 0.6601], ["O", 0.6381, 0.1407, 0.4932], ["Mg", 0.874, 0.7515, 0.7985], ["O", 0.2177, 0.6258, 0.8177], ["Mg", 0.715, 0.6027, 0.784], ["O", 0.9136, 0.8564, 0.4858], ["Mg", 0.4075, 0.996, 0.6573], ["Mg", 0.7376, 0.1467, 0.8435], ["Mg", 0.218, 0.2707, 0.7045], ["Mg", 0.3801, 0.4795, 0.6897], ["O", 0.9872, 0.6875, 0.5487], ["O", 0.8888, 0.9547, 0.7018], ["Mg", 0.6597, 0.0946, 0.7558], ["O", 0.3601, 0.6998, 0.5946], ["Mg", 0.8319, 0.2347, 0.6268], ["O", 0.3295, 0.9764, 0.9119], ["Mg", 0.2431, 0.7136, 0.556], ["O", 0.1637, 0.4246, 0.8651], ["Mg", 0.4953, 0.4493, 0.8924], ["Mg", 0.6044, 0.2409, 0.901], ["O", 0.0316, 0.0374, 0.645], ["O", 0.5156, 0.7559, 0.7026], ["O", 0.9939, 0.7453, 0.7623], ["Mg", 0.524, 0.2372, 0.6018], ["Mg", 0.6697, 0.2842, 0.6859], ["Mg", 0.4399, 0.0689, 0.8891], ["O", 0.6814, 0.0336, 0.8095], ["Mg", 0.5089, 0.4612, 0.55], ["Mg", 0.2811, 0.8625, 0.7111], ["Mg", 0.9273, 0.6419, 0.8875], ["Mg", 0.0371, 0.1793, 0.6628], ["O", 0.4465, 0.6345, 0.79], ["O", 0.4344, 0.1464, 0.9412], ["O", 0.6361, 0.6005, 0.7392], ["Mg", 0.8545, 0.038, 0.7935], ["O", 0.1851, 0.3523, 0.5931], ["Mg", 0.5089, 0.6791, 0.5888], ["Mg", 0.249, 0.2285, 0.7792], ["Mg", 0.4892, 0.7629, 0.8197], ["Mg", 0.1966, 0.0426, 0.9092], ["Mg", 0.5941, 0.8583, 0.6302], ["O", 0.6209, 0.283, 0.9541], ["O", 0.1102, 0.832, 0.8237], ["O", 0.1724, 0.8096, 0.5909], ["O", 0.6277, 0.3793, 0.886], ["Mg", 0.7899, 0.5101, 0.7118], ["O", 0.8397, 0.8929, 0.784], ["O", 0.8456, 0.6065, 0.6166], ["O", 0.9197, 0.8507, 0.9739], ["O", 0.3533, 0.2411, 0.7377], ["Mg", 0.173, 0.0606, 0.633], ["Mg", 0.0015, 0.9534, 0.9463], ["O", 0.5422, 0.9404, 0.5089], ["O", 0.8814, 0.4257, 0.8482], ["Mg", 0.7559, 0.8951, 0.6897], ["Mg", 0.1015, 0.9825, 0.817], ["O", 0.0012, 0.2556, 0.5426], ["Mg", 0.0669, 0.5725, 0.5266], ["O", 0.391, 0.9638, 0.7135], ["O", 0.0583, 0.7149, 0.9004], ["Mg", 0.1735, 0.4865, 0.8154], ["O", 0.5799, 0.3387, 0.5608], ["Mg", 0.6253, 0.0395, 0.5322], ["O", 0.4757, 0.1225, 0.6699], ["O", 0.7723, 0.6971, 0.9053], ["O", 0.3078, 0.9679, 0.5425], ["Mg", 0.345, 0.0619, 0.8097], ["O", 0.9342, 0.9018, 0.8969], ["O", 0.3281, 0.6658, 0.5092], ["Mg", 0.8411, 0.1843, 0.9311], ["O", 0.8457, 0.5623, 0.7618], ["Mg", 0.9743, 0.356, 0.6895], ["O", 0.6063, 0.7158, 0.6284], ["O", 0.7921, 0.2754, 0.5194], ["O", 0.9533, 0.3033, 0.7789], ["O", 0.5635, 0.7347, 0.9532], ["Mg", 0.9912, 0.0416, 0.5934], ["O", 0.195, 0.1964, 0.9147], ["Mg", 0.8823, 0.1729, 0.5418], ["Mg", 0.3047, 0.843, 0.617], ["Mg", 0.4992, 0.2733, 0.7623], ["Mg", 0.9013, 0.3857, 0.5278], ["O", 0.4375, 0.5633, 0.6503], ["Mg", 0.4495, 0.9953, 0.9554], ["O", 0.3536, 0.7971, 0.8341], ["O", 0.4023, 0.5534, 0.8704], ["O", 0.1972, 0.5598, 0.6404], ["O", 0.8824, 0.1155, 0.8396], ["O", 0.116, 0.9055, 0.7139], ["Mg", 0.3074, 0.6754, 0.8585], ["Mg", 0.4712, 0.6596, 0.9104], ["Mg", 0.0113, 0.4175, 0.8783], ["O", 0.3629, 0.8719, 0.4742], ["Mg", 0.9829, 0.5971, 0.7387], ["O", 0.4763, 0.4018, 0.7237], ["Mg", 0.7984, 0.2874, 0.7641], ["O", 0.7501, 0.2792, 0.8177], ["O", 0.3574, 0.4194, 0.4853], ["O", 0.0526, 0.5198, 0.7828], ["Mg", 0.1513, 0.9318, 0.5561], ["O", 0.5866, 0.2015, 0.7249], ["Mg", 0.0094, 0.9124, 0.6719], ["Mg", 0.9535, 0.0405, 0.878], ["O", 0.3708, 0.8857, 0.9826], ["O", 0.9781, 0.5197, 0.9168], ["O", 0.4524, 0.868, 0.6339], ["O", 0.3464, 0.7489, 0.9088], ["Mg", 0.6748, 0.628, 0.9423], ["Mg", 0.8405, 0.825, 0.9268], ["O", 0.0895, 0.642, 0.7026], ["O", 0.1572, 0.9492, 0.9546], ["Mg", 0.3012, 0.5232, 0.523], ["Mg", 0.9194, 0.5187, 0.8078], ["Mg", 0.1172, 0.761, 0.7324], ["O", 0.5225, 0.1741, 0.8624], ["O", 0.8598, 0.1156, 0.5914], ["Mg", 0.3303, 0.2422, 0.9272], ["O", 0.2955, 0.9961, 0.6232], ["O", 0.0262, 0.2679, 0.87], ["Mg", 0.2777, 0.8517, 0.9384], ["O", 0.3692, 0.2182, 0.5921], ["Mg", 0.6412, 0.6791, 0.6872], ["O", 0.2301, 0.9917, 0.788], ["Mg", 0.6467, 0.4217, 0.9393], ["Mg", 0.6897, 0.5822, 0.516], ["Mg", 0.3086, 0.0825, 0.5772], ["Mg", 0.0229, 0.7878, 0.5895], ["O", 0.7262, 0.3776, 0.7256], ["Mg", 0.8646, 0.9348, 0.5324], ["Mg", 0.4348, 0.1056, 0.7265], ["Mg", 0.6405, 0.8318, 0.5287], ["O", 0.6433, 0.9782, 0.7199], ["Mg", 0.1438, 0.0296, 0.7449], ["O", 0.9606, 0.0949, 0.9305], ["O", 0.3814, 0.3462, 0.8938], ["O", 0.2886, 0.1949, 0.8316], ["O", 0.6488, 0.5368, 0.8287], ["O", 0.9894, 0.4675, 0.5826], ["O", 0.8776, 0.0661, 0.5036], ["O", 0.1095, 0.3841, 0.7089], ["Mg", 0.6096, 0.8306, 0.9149], ["Mg", 0.1347, 0.4936, 0.5977], ["O", 0.6221, 0.1314, 0.5761], ["O", 0.1213, 0.0433, 0.4966], ["Mg", 0.5545, 0.4719, 0.6376], ["Mg", 0.0412, 0.3204, 0.5886], ["Mg", 0.2845, 0.4648, 0.8936], ["O", 0.2266, 0.5171, 0.9397], ["Mg", 0.3033, 0.638, 0.7697], ["Mg", 0.2427, 0.9541, 0.4923], ["O", 0.9885, 0.917, 0.5635], ["O", 0.5463, 0.5448, 0.5039], ["O", 0.0079, 0.7775, 0.6446], ["O", 0.4515, 0.3747, 0.8032], ["O", 0.1892, 0.57, 0.5552], ["Mg", 0.9944, 0.1754, 0.7546], ["Mg", 0.8934, 0.5831, 0.5665], ["Mg", 0.4028, 0.8749, 0.8771], ["O", 0.277, 0.7761, 0.6672], ["O", 0.9721, 0.2971, 0.6366], ["O", 0.2165, 0.3708, 0.7853], ["O", 0.5992, 0.0521, 0.9777], ["Mg", 0.0758, 0.688, 0.8113], ["Mg", 0.2673, 0.278, 0.6298], ["O", 0.2944, 0.5282, 0.7309], ["Mg", 0.6528, 0.0327, 0.9252], ["O", 0.169, 0.8262, 0.5121], ["Mg", 0.1494, 0.7024, 0.6538], ["O", 0.5567, 0.7467, 0.8717], ["Mg", 0.4718, 0.6744, 0.5022], ["O", 0.7141, 0.7225, 0.5035], ["Mg", 0.6223, 0.0775, 0.676], ["O", 0.5563, 0.3251, 0.6486], ["Mg", 0.4964, 0.5175, 0.8175], ["O", 0.4713, 0.1197, 0.781], ["Mg", 0.1009, 0.6021, 0.9305]]}, "definitions": "The barrier for holes is the channel's valence edge less the insulator's, and that for electrons is the insulator's conduction edge less the channel's. By our own rule, the glass's valence edge passes over one filled level for every 20 anions, which in oxides usually puts it 0.2 to 0.7 eV under the highest, and with nitrogen can put it further. Its conduction edge passes over up to as many empty levels that are spread over fewer than ten atoms.", "notes_on_the_results": {"caveats": ["The channel has next to no gap in this calculation, and any that the real one has would lower the barrier for electrons."]}, "run_times": ["r²SCAN and HSE06 on the channel's crystal in our DFT code (8 atoms): 59 s on 16 vCPUs (AMD EPYC).", "melt, quench and vibrations of the glass with PET-MAD, 6 runs (132 atoms): 2,167 to 2,276 s each on 4 vCPUs (AMD EPYC).", "r²SCAN relaxation of the glass in our DFT code, 6 runs (132 atoms): 111 to 925 s each on 16 vCPUs (AMD EPYC, Intel Xeon).", "levels of the glass in our DFT code, once with HSE06 and twice with dielectric-dependent PBE0, 6 runs (132 atoms): 323 to 548 s each on 16 vCPUs (AMD EPYC).", "melt and quench of the insulator on the channel with PET-MAD, 10 runs (330 atoms): 804 to 3,514 s each on 16 vCPUs (AMD EPYC, Intel Xeon).", "r²SCAN relaxation of the stack in our DFT code, 10 runs (330 atoms): 360 to 1,215 s each on 16 vCPUs (AMD EPYC, Intel Xeon)."]}